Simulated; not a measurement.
{"formula": "ZrInBi", "space_group": "I4/mmm", "property": "Bader charges", "method": {"name": "r²SCAN+rVV10, with Bader's analysis of the density", "program": "our DFT code", "known_error": "In our tests on over 100 crystals, our DFT code's and VASP's mean charges of an element differed by 0.01 e in the median, and by about 0.3 e at most, in perchlorates, where our DFT code's match a calculation with all the electrons."}, "notes": ["A Bader charge is not an oxidation state: in a salt it's usually smaller, and in an alloy it also counts how the atoms share the space.", "Our own script averages the atoms' charges, and gives any maximum of the density on a bond between two like atoms of a non-metal or metalloid to those atoms.", "Electrons between the atoms, as in an electride, count as an atom's unless the density has a maximum there.", "The values leave out spin–orbit coupling."], "structure": {"cell": {"a": 4.604, "c": 14.459}, "sites": [["Zr", "4c", 0, 0.5, 0], ["In", "4e", 0, 0, 0.1418], ["Bi", "4e", 0, 0, 0.3488]], "relaxed_in": "r²SCAN+rVV10", "starting_structure": "a calculated one from the Alexandria database"}, "values": {"mean_charges_e": {"Zr": 0.89, "In": -0.16, "Bi": -0.73}, "mean_basin_volumes_Å3": {"Zr": 18.4, "In": 24.8, "Bi": 33.4}}, "ground_state": {"method": "r²SCAN+rVV10", "program": "our DFT code", "energy_above_hull_meV_per_atom": 94, "magnetic_order": "none"}, "run_times": {"this_property": ["Our DFT code, r²SCAN+rVV10 single point with Bader charges (6 atoms, 576 k-points): 24 s on 4 vCPUs (Intel Xeon)."]}}